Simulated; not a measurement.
{"formula": "PbFeO(BO3)", "space_group": "Pnma", "property": "relaxed structure and ground state", "method": {"name": "r²SCAN+U (U = 2.5 eV on Fe)", "program": "dft", "spin_orbit_shift_from": {"band gap": "r²SCAN+U+SOC", "formation energy": "r²SCAN+U+SOC"}, "in_general": "The crystal is relaxed with density functional theory in a plane-wave PAW code, using r²SCAN+U, with spin. That is r²SCAN, a meta-GGA functional, with Dudarev's U of 1.4 eV on Ti, 1 eV on V, 1 eV on Cr, 1.7 eV on Mn, 2.5 eV on Fe, 2.3 eV on Co, 2.4 eV on Ni, 2.7 eV on Mo and 3 eV on W. DFT starts from a learned potential's guess (PET-MAD or PET-OMat) where that lies near the starting structure, and from the starting structure too where the guess goes far. A few collinear magnetic orders are tried wherever a moment survives, and the relaxation keeps the starting symmetry unless such an order, or an order of the orbitals, lowers it. All this is at 0 K, for perfectly ordered crystals, without zero-point energy, spin–orbit coupling or long-range dispersion forces. Each U acts on the metal's d orbitals, made orthogonal to its neighbours' orbitals. Shinagawa et al. fitted the values to oxides' enthalpies and cathodes' voltages (2026, arXiv:2611.35542), and we refitted V's and Fe's to measured enthalpies, since theirs act on other orbitals and are too strong on these. With a U the d electrons can settle in several states. So where a magnetic ion's electrons have a choice of orbitals, or a magnet has little or no gap, the DFT code searches for the lowest state within the cell. Where its orbitals have less symmetry than the crystal, the atoms are free to follow. Bonding puts some charge into orbitals that are formally empty, most often under 0.4 of an electron for each orbital and spin, but up to about 0.75 in those that point at the anions around trivalent or tetravalent Mn or Ni. So a d shell's printed occupations add up to more than its ion's count, by about 0.3 for a divalent ion in an oxide, 1 for a trivalent one, 2 for a tetravalent one, and 2 to 4.5 where it is formally empty.", "caveats": ["The reference energies of O₂, F₂, Cl₂ and each metal with a U, and most values of U, were fitted to measured formation enthalpies, which may have included this crystal's.", "Iron's U was chosen here to suit measured enthalpies, one measured voltage and the measured band gap of Fe₂O₃."]}, "structure": {"cell": {"a": 7.125, "b": 6.01, "c": 8.301}, "sites": [["Pb", "4c", 0.0704, 0.25, 0.3584], ["Fe", "4a", 0, 0, 0], ["B", "4c", 0.2801, 0.25, 0.7677], ["O", "4c", 0.1802, 0.25, 0.9098], ["O", "4c", 0.3981, 0.25, 0.382], ["O", "8d", 0.168, 0.5513, 0.1969]], "relaxed_in": "r²SCAN+U (U = 2.5 eV on Fe)", "starting_structure": "a measured one from the Crystallography Open Database", "before_relaxation": {"space_group": "Pnma", "cell": {"a": 7.009, "b": 5.941, "c": 8.334}, "sites": [["Pb", "4c", 0.0562, 0.25, 0.357], ["Fe", "4a", 0, 0, 0], ["B", "4c", 0.28, 0.25, 0.7657], ["O", "4c", 0.182, 0.25, 0.9106], ["O", "4c", 0.3929, 0.25, 0.3845], ["O", "8d", 0.1697, 0.5494, 0.195]]}}, "values": {"volume_Å3_per_atom": 12.7, "density_g_per_cm3": 6.31, "formation_energy_eV_per_atom": -1.988, "band_gap_eV": 2.63, "least_direct_gap_eV": 2.66, "formation_energy_with_spin_orbit_eV_per_atom": -1.947, "band_gap_with_spin_orbit_eV": 2.6, "magnetic_order": "antiferromagnetic", "net_spin_moment_μB_per_formula_unit": 0.0, "largest_atomic_spin_moment_μB": 3.95}, "measured": ["Measured at an unlisted temperature: a = 7.009 Å, b = 5.941 Å and c = 8.334 Å (Park et al., Chemistry of Materials, 2003; COD 4000265). The relaxed volume is 2.4% larger. In the measured cell, the relaxed fractional coordinates put every atom within 0.10 Å of its measured place."], "notes_on_the_results": {"notes": ["Relaxed PbFeO(BO₃): space group Pnma, 28 atoms in the primitive cell, 12.70 Å³ per atom, 6.31 g/cm³", "Neighbours: Pb has 4 O (2 at 2.34 and 2 at 2.36 Å) [PbO₄, all to one side, with angles of 71, 76, 100 and 126°]. Fe has 6 O (2 at 1.94, 2 at 2.05 and 2 at 2.11 Å) [FeO₆ octahedron, angles 82 to 98°]. B has 3 O at 1.38 Å. O1 has 1 B at 1.38 Å and 2 Fe at 2.11 Å. O2 has 2 Fe at 1.94 Å (102° apart) and 2 Pb at 2.34 Å. O3 has 1 B at 1.38 Å, 1 Fe at 2.05 Å (B–O–Fe 129°) and 1 Pb at 2.36 Å. The shortest Fe–Fe distance is 3.00 Å, Pb–Fe 3.37 Å and Pb–Pb 3.94 Å.", "Formation energy: −1.988 eV per atom, from fcc Pb (space group Fm-3m), Fe's fitted energy, α-rhombohedral B (space group R-3m) and O₂'s fitted energy.", "Magnetism: antiferromagnetic, with no net moment. Spins are opposed in all of the Fe–Fe pairs at 3.00 Å. The spins form alternating (010) layers, 3.0 Å apart. The moments within atomic spheres, whose radii are about 0.4 of each atom's shortest bond and so grow with it, are Fe ±3.95, O3 ±0.05 μB.", "This is the lowest state found from 15 collinear starts. On the structure relaxed from parallel spins, rougher runs with fewer k-points give the states these energies in meV per Fe, by the share of Fe–Fe pairs that are opposed: this order (all at 3.00 Å, none at 5.47 Å and none at 7.13 Å), −37; all at 3.00 Å, half at 5.47 Å and none at 7.13 Å, −29; all at 3.00 Å, half at 5.47 Å and all at 7.13 Å, −29; half at 3.00 Å, half at 5.47 Å and none at 7.13 Å, −24; parallel, 0. With each relaxed and with the full k-points, this state lies 39 meV per Fe below parallel spins. The list leaves out further states, from −20 up.", "Occupations of the d shells' natural orbitals, out of 1 for each spin, with U = 2.5 eV on Fe: Fe, majority 1.00 × 3, 0.99 × 2 and minority 0.28, 0.22, 0.10, 0.09, 0.07.", "Band gap (r²SCAN+U): 2.63 eV, indirect, from the zone-boundary point k = (0.5, 0.5, 0.5) to the zone-boundary point k = (0, 0.5, 0). The least direct gap is 2.66 eV, at the zone-boundary point k = (0, 0.5, 0). Here k is in the reciprocal axes of the conventional cell.", "Band gap in r²SCAN+U, with spin–orbit coupling: 2.60 eV, against 2.63 eV without it.", "Spin moments in μB with the coupling (and without it, on the same k-mesh), given without their signs, and started from the ground state's own along c: Fe 3.95 (3.95). Orbital moments aren't counted.", "In r²SCAN+U the coupling raises the formation energy by 0.041 eV per atom, to −1.947."]}, "run_times": {"this_calculation": ["The learned potential PET-OMat, first guess at the structure, which DFT may not use (28 atoms): 12 s on 4 vCPUs (Intel Xeon).", "r²SCAN+U single point, 10 runs (28 atoms): from 11 s (24 k-points, light settings) to 45 s (36 k-points, spin-polarised) on 4 vCPUs (AMD EPYC), summing to 3.8 min.", "r²SCAN+U single point, 12 runs (spin-polarised): from 11 s (56 atoms, 12 k-points, light settings) to 28 s (28 atoms, 120 k-points) on 16 vCPUs, summing to 3.3 min.", "r²SCAN+U relaxation, 3 runs (28 atoms, spin-polarised): from 20 s (36 k-points, 8 steps) to 71 s (60 k-points, 9 steps) on 16 vCPUs (AMD EPYC), summing to 1.9 min.", "r²SCAN+U search for the lowest filling of the orbitals (28 atoms, 8 k-points, spin-polarised, light settings): 42 s on 4 vCPUs (AMD EPYC).", "r²SCAN+U single point with band energies, 3 runs (28 atoms, 120 k-points, spin-polarised): from 44 s (bands at 25 k-points) to 50 s (bands at 75 k-points) on 16 vCPUs, summing to 2.4 min.", "r²SCAN+U+SOC single point with band energies (28 atoms, 24 k-points, bands at 14 k-points): 2.4 min on 16 vCPUs (AMD EPYC).", "Together these used 3.0 vCPU-hours."]}}